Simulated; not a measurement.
{"formula": "La2MgZnTe5", "space_group": "Cmc2_1", "property": "point defect", "of": {"defect": "N on Te's site", "site": ["Te", "4a", 0, 0.2861, 0.0231]}, "method": {"name": "r²SCAN+rVV10 supercell at one k-point, searched from several starting structures in PBEsol, corrected for its size, and set against HSE06's band edges", "program": "VASP 6.6.1, with our DFT code for the band edges and the permittivity, and pydefect 0.10.1 for the correction", "known_error": "Twenty-four acceptors' levels were 0.26 eV from measured ones on average, and mostly too deep; formation energies were 0.5 eV off for Schottky and Frenkel pairs, nearly all in halides, and a like calculation of neutral oxygen vacancies was 0.8 eV off."}, "notes": ["Charges from +1 to −1 were calculated, in a supercell of 54 atoms whose images lie 11.5 Å apart. There, at one mean-value k-point, away from Γ, VASP relaxed twelve defect structures with PBEsol, and then, with r²SCAN+rVV10, the best at each charge that the defect held. A relaxation stops, often at its first step in the second functional, once it is predicted to gain under 4 meV more in the first or 8 meV in the second, and that gain is counted. One that runs out of steps may have up to 50 meV left. The size correction (after Kumagai and Oba) uses a static permittivity of 19 to 20 by axis. Of three sites it is on the one that is lowest at a charge of −1, by 0.10 and 0.60 eV in PBEsol. Its other charges were started only there, and on another site its levels may differ. Of the five sites that Te has, only three were calculated.", "N₂ is taken as no richer than at 1000 K and 1 bar, and all else is at 0 K.", "The remaining notes are on the crystal's structure and ground state.", "Without spin–orbit coupling, a narrow gap in r²SCAN+rVV10 of a compound of Sb, Te, Hg or Tl can be too wide as well as too narrow.", "With spin–orbit coupling a gap in r²SCAN+rVV10 is usually too narrow, so it needn't be nearer the real one than the gap without."], "caution": "Some of these results are doubtful; see the notes after them.", "structure": {"cell": {"a": 4.366, "b": 19.011, "c": 12.95}, "sites": [["La", "4a", 0, 0.1132, 0], ["La", "4a", 0, 0.1307, 0.3839], ["Mg", "4a", 0, 0.2025, 0.6738], ["Zn", "4a", 0, 0.4367, 0.2318], ["Te", "4a", 0, 0.0468, 0.6246], ["Te", "4a", 0, 0.2861, 0.0231], ["Te", "4a", 0, 0.3103, 0.3335], ["Te", "4a", 0, 0.3544, 0.688], ["Te", "4a", 0, 0.4977, 0.9078]], "relaxed_in": "r²SCAN+rVV10", "starting_structure": "a calculated one from the Alexandria database"}, "values": {"host_band_gap_eV": 1.37, "stable_charges": [1, -1], "further_charges_may_be_stable": true, "transition_levels": [{"charges": "+1/-1", "above_valence_band_eV": 0.07, "below_conduction_band_eV": 1.31}], "formation_energy_with_fermi_level_at_valence_band_top_eV": {"+1": 2.45, "-1": 2.59}, "formation_energy_with_fermi_level_in_mid_gap_eV": 1.9, "growth_for_these_energies": {"favours_the_defect": "most", "chemical_potentials_from_elements_at_0_K_eV": {"N": -1.03, "Te": -1.04}, "in_equilibrium_with": ["the phases into which the crystal would decompose, in its place", "N₂ gas at 1000 K and 1 bar", "solid La₂Te₃ (structure by analogy)", "solid ZnTe from the Materials Project", "solid LaZn₁₃ from the Materials Project"]}}, "ground_state": {"method": "r²SCAN+rVV10", "program": "our DFT code", "energy_above_hull_meV_per_atom": 21, "magnetic_order": "none"}, "notes_on_the_results": {"notes": ["Aligned by the mean electrostatic potential, HSE06's valence-band top lies 0.24 eV below r²SCAN+rVV10's, and its conduction-band bottom 0.07 eV above r²SCAN+rVV10's, whose gap is 1.06 eV with the supercell's settings. These values leave out spin–orbit coupling, which narrows the ground state's gap by 0.20 eV. Unless it is said below, a deep level stays put while those edges move, so its depth changes by that edge's shift.", "The level (+1/−1) takes more than one electron at once, but there the charge 0 lies 0.01 eV higher with its hole self-trapped (and its self-interaction taken out), so near that a negative U isn't shown.", "At a charge of −1, it has 3 La at 2.18 to 2.36 Å, where Te had 2 Mg at 2.94 Å and 3 La at 3.24 to 3.30 Å (of which 2 Mg are now 3.78 Å away), and lies 0.8 Å off the site, and one La atom has moved 1.5 Å towards the defect's site. At a charge of +1, it has 1 Mg at 2.07 Å, 1 Te at 2.14 Å and 1 La at 2.28 Å, where Te had 2 Mg at 2.94 Å and 3 La at 3.24 to 3.30 Å (of which 2 La are now 3.58 Å away and 1 Mg is now 4.50 Å away), and lies 1.2 Å off the site, and one Zn atom has moved 1.0 Å away from the defect's site.", "These energies put the crystal 21 meV per atom above its competing phases of other formulas, which is within the functional's error, so it is taken as level with them, which narrows the chemical potentials' range or fixes them.", "Much of the conduction-band bottom lies on La, whose 4f levels r²SCAN+rVV10 misplaces, so the defect's levels are less sure than usual.", "These further numbers aren't settled. The distortion that traps the hole costs 0.43 eV, so that its light would peak at 0.89 eV.", "With the Fermi level at the valence-band top, the formation energy is 2.53 eV at a charge of 0. By these runs that charge is never stable.", "The level (+1/−1) lies so near the valence-band top that the charge +1 may not be stable. Only the nearest neighbours are listed, so longer bonds may be left out."]}, "run_times": {"this_property": ["Our DFT code, r²SCAN single point, 2 runs (18 atoms): 21 s (20 k-points) and 51 s (80 k-points) on 4 vCPUs (AMD EPYC).", "Our DFT code, r²SCAN single point with band energies (18 atoms, 20 k-points, bands at 48 k-points): 22 s on 16 vCPUs (AMD EPYC).", "Our DFT code, r²SCAN single point with band energies, 2 runs (18 atoms): 28 s (60 k-points, bands at 4 k-points) and 34 s (20 k-points, bands at 16 k-points) on 4 vCPUs (AMD EPYC).", "Our DFT code, HSE06 single point with band energies (18 atoms, 48 k-points, bands at 1 k-point): 13 min on 32 vCPUs (AMD EPYC).", "Our DFT code, r²SCAN DFPT Γ-point phonons, permittivity and Born charges with their ground state (18 atoms, 81 k-points, further k-points of its own for the field's response): 5.0 min on 16 vCPUs (AMD EPYC).", "pydefect, finite-size charge corrections, 13 runs: 2 to 4 s each on 4 vCPUs, summing to 33 s.", "Its runs, timed or not, include those on the perfect crystal, and any on an element, but not those behind its hull of competing phases."]}}